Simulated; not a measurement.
{"formula": "C8H16Cu4I4S4", "space_group": "P4/n", "property": "effective masses", "method": {"name": "r²SCAN+rVV10 without spin–orbit coupling or phonons, as the bare bands' conductivity masses, averaged over each edge's carriers at 300 K", "program": "The DFT code and BoltzTraP2 26.3.1", "known_error": "In our tests against HSE06 with spin–orbit coupling, r²SCAN's mean masses were 8% off for the electrons of 12 semiconductors and 13% off for the holes of nine, which were mostly too light."}, "notes": ["A carrier's mass is the harmonic mean over directions.", "The distance to the next band is the least at one k-point, among the states within 0.1 eV of the edge.", "Spin–orbit coupling on its heavy atoms can change the masses markedly.", "The remaining notes are on the crystal's structure and ground state.", "r²SCAN binds monovalent Cu in halides too weakly against divalent Cu and the metal, by 0.3 to 0.5 eV for each Cu atom in our tests against measurement. So it makes the real CuCl, CuBr and CuI unstable, and halides with less Cu too stable.", "r²SCAN+rVV10 puts Cu's and Ag's filled d levels too high, so such a compound's gap is typically 0.6 to 1.1 eV too narrow, and can close."], "values": {"electron_mass_mₑ": 0.65, "electron_masses_by_direction_mₑ": {"in the ab plane": 0.48, "along c": 2.2}, "electron_density_of_states_mass_mₑ": 0.74, "effective_density_of_conduction_states_at_300_K_per_cm3": 1.6e+19, "conduction_bottom_at": "Z", "distance_to_the_next_conduction_band_eV": 0.81, "hole_mass_mₑ": 2.8, "hole_masses_by_direction_mₑ": {"in the ab plane": 6.8, "along c": 1.3}, "hole_density_of_states_mass_mₑ": 4.2, "effective_density_of_valence_states_at_300_K_per_cm3": 2.2e+20, "valence_top_at": "Γ", "distance_to_the_next_valence_band_eV": 0.0}, "structure": {"origin_choice": 2, "cell": {"a": 11.114, "c": 8.095}, "sites": [["Cu", "8g", 0.1366, 0.7265, 0.1103], ["C", "8g", 0.0583, 0.3455, 0.5996], ["C", "8g", 0.0853, 0.1152, 0.7409], ["H", "8g", -0.006, 0.4013, 0.5323], ["H", "8g", 0.047, 0.4632, 0.8116], ["H", "8g", 0.124, 0.3134, 0.5094], ["H", "8g", 0.1425, 0.1637, 0.828], ["S", "8g", 0.0309, 0.7832, 0.3347], ["I", "8g", 0.0206, 0.7636, 0.8365]], "relaxed_in": "r²SCAN+rVV10", "starting_structure": "a measured one from the Crystallography Open Database"}, "ground_state": {"method": "r²SCAN+rVV10", "program": "dft", "energy_above_hull_meV_per_atom": 51, "magnetic_order": "none"}, "notes_on_the_results": {"notes": ["The remaining notes are on the crystal's structure and ground state.", "Its volume ends 5% smaller than in the measured structure from which it began. The calculation leaves out thermal and zero-point expansion."]}, "run_times": {"this_property": ["r²SCAN+rVV10 single point with band energies, 6 runs (72 atoms, 8 k-points): from 16 s (bands at 12 k-points) to 4.6 min (bands at 320 k-points) on 16 vCPUs (Intel Xeon), summing to 12 min.", "BoltzTraP2, band interpolation and Boltzmann transport (72 atoms, 10 bands, 350 irreducible k-points): 5 s on 4 vCPUs (AMD EPYC).", "Together these used 3.2 vCPU-hours."]}}